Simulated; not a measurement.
{"formula": "RbTlAu2I4", "space_group": "I222", "property": "refractive index and optical absorption", "method": {"name": "r²SCAN with spin–orbit coupling, by independent particles, with the shift that would give HSE06's gap without the coupling, and without excitons, local fields or phonons", "program": "dft", "known_error": "In our tests it missed 15 measured gaps of compounds of Tl, Pb or Bi by 0.4 eV on average, mostly too low, and eight refractive indices were 4% too high."}, "notes": ["Each transition is smeared by 0.1 eV, which limits how well an onset is placed.", "In our tests on five halides of Tl or Pb, HSE06's gap with the coupling was 0.4 to 1.0 eV narrower than the measured one.", "The remaining notes are on the crystal's structure and ground state.", "In our tests on compounds of Rh, Ir, Pd, Pt or Au with oxygen or a halogen, the gap in r²SCAN+rVV10 was typically 30 to 50% narrower than HSE06's, which may itself be too wide.", "With spin–orbit coupling a gap in r²SCAN+rVV10 is usually too narrow, so it needn't be nearer the real one than the gap without."], "structure": {"cell": {"a": 8.374, "b": 8.588, "c": 8.462}, "sites": [["Rb", "2a", 0, 0, 0], ["Tl", "2c", 0, 0, 0.5], ["Au", "4j", 0, 0.5, 0.1749], ["I", "8k", 0.2189, 0.2915, 0.7804]], "relaxed_in": "r²SCAN+rVV10", "starting_structure": "a calculated one from the Alexandria database"}, "values": {"refractive_index_at_long_wavelengths": 2.29, "electronic_permittivity": 5.23, "refractive_index_at_589_nm": 2.46, "refractive_index_at_589_nm_by_polarisation": {"along a": 2.56, "along b": 2.51, "along c": 2.3}, "birefringence_at_long_wavelengths": 0.232, "birefringence_at_589_nm": 0.264, "abbe_number": 8.8, "onset_of_direct_absorption_at_1_per_μm_eV": 2.94, "onset_above_band_gap_eV": 0.16, "onset_of_direct_absorption_at_10_per_μm_eV": 3.32, "direct_absorption_at_589_nm_per_μm": 0, "efficiency_of_an_ideal_solar_cell_0.5_μm_thick_by_direct_absorption_percent": 5.2}, "ground_state": {"method": "r²SCAN+rVV10", "program": "dft", "energy_above_hull_meV_per_atom": 44, "magnetic_order": "none"}, "notes_on_the_results": {"notes": ["Every transition is moved up by 0.56 eV, which without the coupling would make the least direct gap 3.43 eV, as in HSE06. The coupling narrows r²SCAN's least direct gap by 0.60 eV, to 2.28 eV, which the shift makes 2.83 eV. It narrows r²SCAN's band gap by 0.32 eV, and the same change turns the 3.11 eV in HSE06 into 2.78 eV.", "Some polarisation reaches 1 per μm at 2.87 eV, and at 3.08 eV all of them do, a spread of 0.21 eV. By axis, it is first reached at 3.08 eV along a, 3.02 eV along b and 2.87 eV along c.", "Up to 10 eV, the mean ε₂, smoothed by 0.1 eV, has a peak of 7.0 at 4.5 eV.", "Sunlight (AM1.5G) offers 3.2 mA/cm² above the band gap of 2.78 eV, of which a film 500 nm thick on a mirror, with no reflection at its front, absorbs 2.3. With only the radiative loss of a perfect absorber with that gap, a film's efficiency would be 5.2%.", "Without the coupling, by the same functional and shift, absorption would reach 1 per μm at 3.43 eV, which is 0.32 eV above its band gap of 3.11 eV; the index at 589 nm would be 2.40; the Abbe number would be 10.8; a film's efficiency would be 1.4%."]}, "run_times": {"this_property": ["r²SCAN single point, 2 runs (8 atoms): 7 s (3×3×3 k-mesh) and 18 s (5×5×5 k-mesh) on 4 vCPUs (Intel Xeon).", "r²SCAN single point with band energies, 3 runs (8 atoms, 3×3×3 k-mesh): from 15 s (bands at 15 k-points) to 32 s (bands at 56 k-points) on 4 vCPUs (Intel Xeon), summing to 74 s.", "HSE06 single point with band energies (8 atoms, 3×3×3 k-mesh, bands at 8 k-points): 23 s on 16 vCPUs (Intel Xeon).", "r²SCAN+SOC single point with band energies (8 atoms, 3×3×3 k-mesh, with a search for the band edges over many further k-points): 7 s on 16 vCPUs (AMD EPYC).", "r²SCAN+SOC single point with independent-particle optics (8 atoms, 96 k-points, 2,592-point k-mesh for the optics, 232 bands): 23 min on 16 vCPUs (Intel Xeon).", "r²SCAN single point with independent-particle optics (8 atoms, 96 k-points, 2,592-point k-mesh for the optics, 116 bands): 2.2 min on 16 vCPUs (Intel Xeon).", "r²SCAN single point with independent-particle optics (8 atoms, 4×4×4 k-mesh, 116 bands, k·p interpolation between the k-points): 72 s on 4 vCPUs (Intel Xeon).", "Together these used 7.0 vCPU-hours."]}}